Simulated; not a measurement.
{"molecule": "ZrFCl", "what": "How chlorofluorozirconium ionises, takes up an electron and breaks into ions, in the gas", "formula": "ClFZr", "about": "Each species is calculated as one molecule in vacuum, in its lowest form found. Molecules are chosen to fill series, and some have never been made.", "series": ["The ions of MFCl, in the gas", "The ions of ZrClX, in the gas", "The ions of ZrFX, in the gas", "The ions of ZrFₙCl, in the gas", "The ions of ZrF₂₋ₙClₙ, in the gas", "The ions of ZrFClₙ, in the gas", "Ions by the loss of F from MFCl, in the gas", "Ions by the loss of X from ZrClX, in the gas", "Ions by the loss of F from ZrFX, in the gas", "Ions by the loss of F from ZrFₙCl, in the gas", "Ions by the loss of F from ZrFClₙ, in the gas", "Ions by the loss of Cl from MFCl, in the gas", "Ions by the loss of Cl from ZrClX, in the gas", "Ions by the loss of X from ZrFX, in the gas", "Ions by the loss of Cl from ZrFₙCl, in the gas", "Ions by the loss of Cl from ZrFClₙ, in the gas"], "method": {"program": "PySCF 2.15.1, with density fitting. Our own code converges most of its orbitals, by direct minimisation, moves the atoms, and does some of its sums in a faster order.", "structures": "Relaxed in ωB97X-D3(BJ) and def2-TZVP (def2-SVP on C and H past 12 atoms), with core potentials beyond Kr, and with diffuse s and p functions for an anion. Differences of its forces gave the harmonic vibrations. Hirshfeld's charges and spins rest on spherical, spin-restricted Hartree–Fock atoms in their ground configurations, with fractional fillings.", "search": "A neutral's shapes, conformers and spins were searched with the learned potential OrbMol-v2, and then with DFT. Each ion was relaxed in its likely spins, first in def2-SVP, from the neutral's structure, from forms that the potential proposed and, with up to 8 atoms, from stretched and bent ones. It's the lowest form that any start reached, even if its bonds changed. Other isomers weren't searched for, and may lie lower.", "energies": "Differences of single points on those structures, with all electrons and scalar relativity (X2C), in x2c-TZVPPall with diffuse s, p and d functions (on H, x2c-TZVPall with a diffuse s). Each electronic state is the lowest found in ωB97X-D3(BJ), and the other methods start from it. Open shells are unrestricted, and so is a singlet where that was found to lower it. The main method is ωB97M-V, whose VV10 term is added after convergence, and B2GP-PLYP is a double hybrid. Each species has the spin that is lowest in ωB97M-V, unless all three other functionals put another lower. PBE0, and r²SCAN more so, tend to spread a hole or an extra electron too widely, which makes such ions too stable. An anion counts only if it holds its electron, in ωB97M-V and at its own structure, since the energy of one that doesn't depends on the basis.", "CCSD(T)": "On BHandHLYP's determinant of the same state, in x2c-QZVPPall with diffuse s to f functions (on H, x2c-TZVPPall with diffuse s and p). The empty orbitals are cut to the natural ones with fillings over about 10⁻⁴, and MP2 adds the rest. The valence is correlated, with the outer core of groups 1 to 12 and the filled d shell of groups 13 and 14. It isn't extrapolated to a complete basis.", "shared_terms": "Every method's value includes the same spin–orbit shift, from two-component X2C with Boettger's screening, in a split-valence basis, with 30% exact and 70% non-collinear Slater exchange, whose spin part is scaled where a transition metal's spin would otherwise change. In tests that scaling itself lowered a state by up to 0.14 eV (2% of an ionisation energy), and which states had it isn't recorded. The shift can also miss much of a degenerate level's lowering, which matters most in small radicals of heavy metals. Adiabatic values and thresholds are for 0 K, with the same unscaled zero-point energies. Vertical ones have none. An affinity is positive where the anion lies below the neutral.", "neutrals_whose_search_was_refined_in_PBE0-D3(BJ)_in_dft": ["ZrCl", "ZrF"]}, "checks_against_measurements": ["On 24 measured vertical ionisation energies of transition metals' compounds (d⁰ and d¹⁰ halides and oxides, metallocenes and two carbonyls), ωB97M-V is off by a mean of 0.22 eV (2.3%), which passes the limit of 5% that was set beforehand, as do its trends. Its mean signed error is -0.7%, and its largest is 0.64 eV. Its differences between related molecules are 32% off, and 27 of the 30 that are clearly not zero have the right sign. The other methods' mean errors are PBE0-D3(BJ) 3.5% on 24, r²SCAN-D4 4.2% on 24, B2GP-PLYP-D3(BJ) 4.2% on 24, CCSD(T) 1.6% on 16.", "On 23 measured adiabatic ionisation energies of transition metals' compounds (small oxides, carbonyls, Cp compounds and three monofluorides), ωB97M-V is off by a mean of 0.22 eV (2.9%), which passes the limit of 5% that was set beforehand, as do its trends. It had no case like this one, so this counts as unchecked.", "On 36 measured adiabatic electron affinities of transition metals' compounds (mostly oxides and carbonyls, with only two halides), ωB97M-V is off by a mean of 0.20 eV (9.8%), which passes the limit of 12% that was set beforehand, as do its trends. It had no case like this one, so this counts as unchecked.", "On 14 measured vertical detachment energies (two thirds of them of metal halides' closed-shell anions), ωB97M-V is off by a mean of 0.13 eV (2.7%), but that is too few to judge. It gave no value for 1 more. Its mean signed error is -2.0%, and its largest is 0.22 eV. Its differences between related molecules are 17% off, and 5 of the 5 that are clearly not zero have the right sign. The other methods' mean errors are PBE0-D3(BJ) 11.1% on 14, r²SCAN-D4 15.0% on 14, B2GP-PLYP-D3(BJ) 5.4% on 14, CCSD(T) 1.2% on 14.", "On 16 measured thresholds of dissociative ionisation (of halomethanes, three hydrides and three carbonyls), ωB97M-V is off by a mean of 0.25 eV (2.1%), which passes the limit of 3% that was set beforehand, as do its trends. It had no case like this one, so this counts as unchecked.", "Vertical affinities and the other thresholds have no check of their own."], "check_of_the_search": "120 of these molecules, of up to 25 atoms, were drawn at random and calculated again from other starts, with twice the search. Of 63 main-group ones, 59 kept their ionisation energies and adiabatic affinity within 0.05 eV (about 0.5% of an ionisation energy), and in 1 a value changed by over 0.2 eV or only one search found the ion. Of 57 with a transition metal, 54 kept their ionisation energies and adiabatic affinity within 0.05 eV (about 0.5% of an ionisation energy), and in none a value changed by over 0.2 eV or only one search found the ion.", "check_in_a_second_code": "Psi4 1.11 repeated ωB97M-V's single points for 56 small molecules drawn at random, from its own first guess and with no search for the electronic state. Of 99 adiabatic ionisation energies and affinities, 88 agree within 0.02 eV (about 0.2% of an ionisation energy, or 1% of an affinity), and 9 differ by over 0.1 eV. In 8 of those Psi4's total energies are the higher, as they would be if it stopped in a higher state. The median difference is 0.3 meV. ", "doubts": ["Some of these results are doubtful; see the notes after them."], "ionisation": {"vertical_ionisation_energy": {"eV": {"ωB97M-V": 7.29, "PBE0-D3(BJ)": 7.44, "r²SCAN-D4": 7.46, "B2GP-PLYP-D3(BJ)": 7.39, "CCSD(T)": 7.42}, "agreement": "They agree on its sign, and span 0.17 eV (2% of ωB97M-V's).", "of_which_eV": {"spin–orbit": 0.0}}, "adiabatic_ionisation_energy": {"eV": {"ωB97M-V": 7.15, "PBE0-D3(BJ)": 7.22, "r²SCAN-D4": 7.2, "B2GP-PLYP-D3(BJ)": 7.21, "CCSD(T)": 7.23}, "agreement": "They agree on its sign, and span 0.08 eV (1% of ωB97M-V's).", "of_which_eV": {"zero-point": 0.01, "spin–orbit": 0.0}}, "the_ion's_relaxation_from_the_neutral's_structure_in_ωB97M-V_eV": -0.16, "the_orbital_that_is_emptied_in_ωB97M-V": {"percent_on": {"Zr 4d": 89, "beyond the free atoms' filled and partly filled shells": 8}, "rms_radius_Å": 1.4, "without_that_electron_it_is_a": "doublet"}}, "attachment": {"vertical_electron_affinity": {"eV": {"ωB97M-V": 1.21, "PBE0-D3(BJ)": 1.05, "r²SCAN-D4": 1.06, "B2GP-PLYP-D3(BJ)": 1.11, "CCSD(T)": 1.3}, "agreement": "They agree on its sign, and span 0.25 eV (21% of ωB97M-V's).", "of_which_eV": {"spin–orbit": 0.03}}, "adiabatic_electron_affinity": {"eV": {"ωB97M-V": 1.35, "PBE0-D3(BJ)": 1.09, "r²SCAN-D4": 0.96, "B2GP-PLYP-D3(BJ)": 1.3, "CCSD(T)": 1.42}, "agreement": "They agree on its sign, and span 0.46 eV (34% of ωB97M-V's).", "of_which_eV": {"zero-point": 0.01, "spin–orbit": 0.03}}, "anion's_vertical_detachment_energy": {"eV": {"ωB97M-V": 1.45, "PBE0-D3(BJ)": 1.22, "r²SCAN-D4": 1.09, "B2GP-PLYP-D3(BJ)": 1.37, "CCSD(T)": 1.49}, "agreement": "They agree on its sign, and span 0.40 eV (28% of ωB97M-V's).", "of_which_eV": {"spin–orbit": 0.02}}, "the_ion's_relaxation_from_the_neutral's_structure_in_ωB97M-V_eV": -0.12, "the_extra_electron's_orbital_in_the_relaxed_anion_in_ωB97M-V": {"percent_on": {"Zr 5s": 70, "Zr 4d": 26}, "rms_radius_Å": 2.3, "without_that_electron_it_is_a": "triplet"}}, "breaking": {"a_threshold_is": "The least energy that an electron has to bring, for two parts at rest in their lowest forms. An ion can appear later than that, since no barrier or rate of breaking is calculated, and attachment happens only at the molecule's resonances, which aren't calculated either. A negative threshold means that the step gives out energy. To break a bond into neutrals or an ion pair, an electron usually has to excite the molecule first, which can take several eV more than the energy given. Only the breaks that are listed were calculated, and another, such as one within a ligand or the loss of H2 or HX, may need less.", "breaks": [{"parts": [{"species": "ZrCl", "name": "zirconium monochloride", "spins": {"ZrCl": "quartet", "ZrCl⁺": "triplet", "ZrCl⁻": "triplet"}, "in_ωB97M-V_eV": {"adiabatic ionisation energy": 6.52, "adiabatic electron affinity": 1.13}}, {"species": "F", "name": "fluorine atom", "spins": {"F": "doublet", "F⁺": "triplet", "F⁻": "singlet"}, "in_ωB97M-V_eV": {"adiabatic ionisation energy": 17.43, "adiabatic electron affinity": 3.34}}], "thresholds": [{"bond dissociation energy at 0 K": "ZrFCl → ZrCl + F", "eV": {"ωB97M-V": 6.83, "PBE0-D3(BJ)": 6.65, "r²SCAN-D4": 6.76, "B2GP-PLYP-D3(BJ)": 6.89, "CCSD(T)": 6.95}, "agreement": "They agree on its sign, and span 0.30 eV (4% of ωB97M-V's).", "of_which_eV": {"zero-point": -0.05, "spin–orbit": -0.01}}, {"dissociative ionisation": "e⁻ + ZrFCl → ZrCl⁺ + F + 2 e⁻", "eV": {"ωB97M-V": 13.35, "PBE0-D3(BJ)": 13.28, "r²SCAN-D4": 13.43, "B2GP-PLYP-D3(BJ)": 13.35, "CCSD(T)": 13.43}, "agreement": "They agree on its sign, and span 0.15 eV (1% of ωB97M-V's).", "of_which_eV": {"zero-point": -0.04, "spin–orbit": -0.01}, "dissociation_energy_of_ZrFCl⁺_into_these_in_ωB97M-V_eV": 6.21}, {"dissociative ionisation": "e⁻ + ZrFCl → ZrCl + F⁺ + 2 e⁻", "eV": {"ωB97M-V": 24.26, "PBE0-D3(BJ)": 24.08, "r²SCAN-D4": 24.28, "B2GP-PLYP-D3(BJ)": 24.26, "CCSD(T)": 24.28}, "agreement": "They agree on its sign, and span 0.20 eV (1% of ωB97M-V's).", "of_which_eV": {"zero-point": -0.05, "spin–orbit": 0.0}, "dissociation_energy_of_ZrFCl⁺_into_these_in_ωB97M-V_eV": 17.11}, {"dissociative attachment": "e⁻ + ZrFCl → ZrCl⁻ + F", "eV": {"ωB97M-V": 5.7, "PBE0-D3(BJ)": 5.71, "r²SCAN-D4": 5.86, "B2GP-PLYP-D3(BJ)": 5.81, "CCSD(T)": 5.66}, "agreement": "They agree on its sign, and span 0.20 eV (4% of ωB97M-V's).", "of_which_eV": {"zero-point": -0.05, "spin–orbit": -0.01}, "dissociation_energy_of_ZrFCl⁻_into_these_in_ωB97M-V_eV": 7.05}, {"dissociative attachment": "e⁻ + ZrFCl → ZrCl + F⁻", "eV": {"ωB97M-V": 3.5, "PBE0-D3(BJ)": 3.43, "r²SCAN-D4": 3.47, "B2GP-PLYP-D3(BJ)": 3.54, "CCSD(T)": 3.61}, "agreement": "They agree on its sign, and span 0.18 eV (5% of ωB97M-V's).", "of_which_eV": {"zero-point": -0.05, "spin–orbit": 0.0}, "dissociation_energy_of_ZrFCl⁻_into_these_in_ωB97M-V_eV": 4.84}, {"ion pair": "e⁻ + ZrFCl → ZrCl⁺ + F⁻ + e⁻", "eV": {"ωB97M-V": 10.02, "PBE0-D3(BJ)": 10.06, "r²SCAN-D4": 10.14, "B2GP-PLYP-D3(BJ)": 10.0, "CCSD(T)": 10.09}, "agreement": "They agree on its sign, and span 0.14 eV (1% of ωB97M-V's).", "of_which_eV": {"zero-point": -0.04, "spin–orbit": -0.01}}]}, {"parts": [{"species": "ZrF", "name": "zirconium monofluoride", "spins": {"ZrF": "doublet", "ZrF⁺": "triplet", "ZrF⁻": "triplet"}, "in_ωB97M-V_eV": {"adiabatic ionisation energy": 6.77, "adiabatic electron affinity": 0.78}}, {"species": "Cl", "name": "chlorine atom", "spins": {"Cl": "doublet", "Cl⁺": "triplet", "Cl⁻": "singlet"}, "in_ωB97M-V_eV": {"adiabatic ionisation energy": 12.99, "adiabatic electron affinity": 3.59}}], "thresholds": [{"bond dissociation energy at 0 K": "ZrFCl → ZrF + Cl", "eV": {"ωB97M-V": 5.11, "PBE0-D3(BJ)": 5.38, "r²SCAN-D4": 5.35, "B2GP-PLYP-D3(BJ)": 5.21, "CCSD(T)": 5.0}, "agreement": "They agree on its sign, and span 0.38 eV (7% of ωB97M-V's).", "of_which_eV": {"zero-point": -0.03, "spin–orbit": -0.08}}, {"dissociative ionisation": "e⁻ + ZrFCl → ZrF⁺ + Cl + 2 e⁻", "eV": {"ωB97M-V": 11.88, "PBE0-D3(BJ)": 11.94, "r²SCAN-D4": 12.0, "B2GP-PLYP-D3(BJ)": 11.91, "CCSD(T)": 11.9}, "agreement": "They agree on its sign, and span 0.12 eV (1% of ωB97M-V's).", "of_which_eV": {"zero-point": -0.02, "spin–orbit": -0.05}, "dissociation_energy_of_ZrFCl⁺_into_these_in_ωB97M-V_eV": 4.73}, {"dissociative ionisation": "e⁻ + ZrFCl → ZrF + Cl⁺ + 2 e⁻", "eV": {"ωB97M-V": 18.1, "PBE0-D3(BJ)": 18.36, "r²SCAN-D4": 18.38, "B2GP-PLYP-D3(BJ)": 18.09, "CCSD(T)": 17.9}, "agreement": "They agree on its sign, and span 0.48 eV (3% of ωB97M-V's).", "of_which_eV": {"zero-point": -0.03, "spin–orbit": -0.05}, "dissociation_energy_of_ZrFCl⁺_into_these_in_ωB97M-V_eV": 10.95}, {"dissociative attachment": "e⁻ + ZrFCl → ZrF⁻ + Cl", "eV": {"ωB97M-V": 4.33, "PBE0-D3(BJ)": 4.39, "r²SCAN-D4": 4.5, "B2GP-PLYP-D3(BJ)": 4.5, "CCSD(T)": 4.22}, "agreement": "They agree on its sign, and span 0.28 eV (6% of ωB97M-V's).", "of_which_eV": {"zero-point": -0.04, "spin–orbit": -0.04}, "dissociation_energy_of_ZrFCl⁻_into_these_in_ωB97M-V_eV": 5.68}, {"dissociative attachment": "e⁻ + ZrFCl → ZrF + Cl⁻", "eV": {"ωB97M-V": 1.53, "PBE0-D3(BJ)": 1.87, "r²SCAN-D4": 1.78, "B2GP-PLYP-D3(BJ)": 1.7, "CCSD(T)": 1.48}, "agreement": "They agree on its sign, and span 0.39 eV (25% of ωB97M-V's).", "of_which_eV": {"zero-point": -0.03, "spin–orbit": -0.04}, "dissociation_energy_of_ZrFCl⁻_into_these_in_ωB97M-V_eV": 2.87}, {"ion pair": "e⁻ + ZrFCl → ZrF⁺ + Cl⁻ + e⁻", "eV": {"ωB97M-V": 8.29, "PBE0-D3(BJ)": 8.42, "r²SCAN-D4": 8.43, "B2GP-PLYP-D3(BJ)": 8.4, "CCSD(T)": 8.38}, "agreement": "They agree on its sign, and span 0.14 eV (2% of ωB97M-V's).", "of_which_eV": {"zero-point": -0.02, "spin–orbit": -0.01}}]}], "notes": ["In ωB97M-V the lowest dissociative ionisation here is e⁻ + ZrFCl → ZrF⁺ + Cl + 2 e⁻, at 11.88 eV. It's the lowest in the other methods too.", "In ωB97M-V the lowest dissociative attachment here is e⁻ + ZrFCl → ZrF + Cl⁻, at 1.53 eV. It's the lowest in the other methods too."]}, "structures": [{"species": "ZrFCl", "spin": "triplet", "⟨S²⟩_in_ωB97M-V": 2.0, "spins_relaxed": ["singlet", "triplet"], "electronic_energies_of_other_low_spins_over_this_one_eV": {"singlet": {"ωB97M-V": 0.11, "PBE0-D3(BJ)": 0.18, "r²SCAN-D4": 0.16, "B2GP-PLYP-D3(BJ)": 0.16, "note": "This is a mixture of spins (⟨S²⟩ is 0.87 in ωB97M-V), so the pure singlet's gap may differ much. It's probably about twice as large."}}, "starts_relaxed": {"by the learned potential": 18, "by DFT": 10}, "in_ωB97X-D3(BJ)": {"parts": [{"part": "Zr", "count": 1, "Hirshfeld_charge_e": 0.54, "Hirshfeld_spin": 1.94}, {"part": "F", "count": 1, "distances_Å": {"Zr–F": 1.914}, "Hirshfeld_charge_e": -0.29, "Hirshfeld_spin": 0.02}, {"part": "Cl", "count": 1, "distances_Å": {"Zr–Cl": 2.359}, "Hirshfeld_charge_e": -0.25, "Hirshfeld_spin": 0.04}], "angles_degrees": {"Cl–Zr–F": [136]}, "zero_point_energy_eV": 0.069, "harmonic_wavenumbers_cm⁻¹": "86 389 638", "atoms_Å": "Zr 0.000 0.000 0.000; F -0.624 0.502 1.739; Cl 1.233 -1.790 -0.916"}}, {"species": "ZrFCl⁺", "spin": "doublet", "⟨S²⟩_in_ωB97M-V": 0.75, "spins_relaxed": ["doublet", "quartet"], "starts_relaxed": {"by the learned potential": 40, "by DFT": 9}, "in_ωB97X-D3(BJ)": {"parts": [{"part": "Zr", "count": 1, "Hirshfeld_charge_e": 1.23, "Hirshfeld_spin": 0.98}, {"part": "F", "count": 1, "distances_Å": {"Zr–F": 1.842}, "Hirshfeld_charge_e": -0.18, "Hirshfeld_spin": 0.01}, {"part": "Cl", "count": 1, "distances_Å": {"Zr–Cl": 2.258}, "Hirshfeld_charge_e": -0.05, "Hirshfeld_spin": 0.02}], "angles_degrees": {"Cl–Zr–F": [116]}, "zero_point_energy_eV": 0.082, "harmonic_wavenumbers_cm⁻¹": "109 470 742", "atoms_Å": "Zr 0.000 0.000 0.000; F -0.533 0.255 1.745; Cl 1.159 -1.896 -0.402"}}, {"species": "ZrFCl⁻", "spin": "doublet", "⟨S²⟩_in_ωB97M-V": 0.76, "spins_relaxed": ["doublet", "quartet"], "electronic_energies_of_other_low_spins_over_this_one_eV": {"quartet": {"ωB97M-V": 0.41, "PBE0-D3(BJ)": 0.08, "r²SCAN-D4": -0.04, "B2GP-PLYP-D3(BJ)": 0.44}}, "starts_relaxed": {"by the learned potential": 40, "by DFT": 16}, "in_ωB97X-D3(BJ)": {"parts": [{"part": "Zr", "count": 1, "Hirshfeld_charge_e": -0.24, "Hirshfeld_spin": 0.99}, {"part": "F", "count": 1, "distances_Å": {"Zr–F": 1.97}, "Hirshfeld_charge_e": -0.36, "Hirshfeld_spin": 0.0}, {"part": "Cl", "count": 1, "distances_Å": {"Zr–Cl": 2.444}, "Hirshfeld_charge_e": -0.4, "Hirshfeld_spin": 0.01}], "angles_degrees": {"Cl–Zr–F": [175]}, "zero_point_energy_eV": 0.055, "harmonic_wavenumbers_cm⁻¹": "11 318 559", "atoms_Å": "Zr 0.000 0.000 0.000; F -0.479 1.897 -0.232; Cl 0.687 -2.342 0.119"}}], "notes_on_the_results": {"doubts": ["The methods disagree on the spin of ZrFCl⁻: the quartet is lower in r²SCAN-D4, by up to 0.04 eV. The relaxed ZrFCl⁻ is taken as the doublet in every method.", "The doublet of ZrCl lies too close to its quartet to be sure of its spin.", "In the reference determinant of B2GP-PLYP-D3(BJ), ZrCl⁻ is a mixture of spins (⟨S²⟩ is 2.22, against 2.00 for a pure triplet), which makes B2GP-PLYP-D3(BJ) less sure.", "The methods disagree on the spin of ZrF: the quartet is lower in PBE0-D3(BJ) and r²SCAN-D4, by up to 0.18 eV. The relaxed ZrF is taken as the doublet in every method.", "In the reference determinant of B2GP-PLYP-D3(BJ), ZrF is a mixture of spins (⟨S²⟩ is 0.92, against 0.75 for a pure doublet), which makes B2GP-PLYP-D3(BJ) less sure.", "In the reference determinant of B2GP-PLYP-D3(BJ), ZrF⁻ is a mixture of spins (⟨S²⟩ is 2.21, against 2.00 for a pure triplet), which makes B2GP-PLYP-D3(BJ) less sure.", "The lowest state of ZrFCl⁺ at the neutral's structure differs from the neutral's by more than one electron's orbital, so a spectrum's first strong band may be another's.", "In the reference determinant of B2GP-PLYP-D3(BJ), ZrFCl⁻ at the neutral's structure is a mixture of spins (⟨S²⟩ is 1.01, against 0.75 for a pure doublet), which makes B2GP-PLYP-D3(BJ) less sure.", "In r²SCAN-D4 the vertical affinity is above the adiabatic one, by up to 0.11 eV in electronic energy, which a method's own lowest structures and states couldn't give. These are single points on ωB97X-D3(BJ)'s, so at least one of the two values is poor there."]}, "run_times": ["search over shapes, conformers and spins, with the learned potential OrbMol-v2 (3 atoms): 12 s on 4 vCPUs (AMD EPYC).", "ωB97X-D3(BJ) relaxations of a neutral species, with its vibrations, and its single points in four functionals and with spin–orbit coupling, and its ions at that structure, its Hartree–Fock orbitals and its dipole in small fields, in PySCF, 5 runs (1 to 3 atoms): 14 to 485 s each on 4 vCPUs (AMD EPYC, Intel Xeon).", "CCSD(T) in a quadruple-zeta basis, in PySCF, 3 runs (3 atoms): 149 to 595 s each on 8 vCPUs (AMD EPYC, Intel Xeon).", "search over the ions' shapes, conformers and spins, with the learned potential OrbMol-v2 (3 atoms): 19 s on 4 vCPUs (Intel Xeon).", "ωB97X-D3(BJ) relaxations of a cation, with its vibrations, and its single points in four functionals and with spin–orbit coupling, in PySCF, 5 runs (1 to 3 atoms): 10 to 188 s each on 4 vCPUs (AMD EPYC, Intel Xeon).", "ωB97X-D3(BJ) relaxations of an anion, with its vibrations, and its single points in four functionals and with spin–orbit coupling, in PySCF, 5 runs (1 to 3 atoms): 13 to 399 s each on 4 vCPUs (AMD EPYC, Intel Xeon).", "CCSD(T) in a quadruple-zeta basis, in PySCF, 12 runs (1 to 2 atoms): 6 to 272 s each on 4 vCPUs (AMD EPYC, Intel Xeon)."]}